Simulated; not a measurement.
{"formula": "BaZr(PO4)2", "space_group": "C2/m", "property": "Seebeck coefficient against doping and temperature", "of": {"carriers": "electrons"}, "method": {"name": "Boltzmann equation at a constant relaxation time, on HSE06's bands with spin–orbit coupling, as our own script fitted them to its levels and r²SCAN's", "program": "The DFT code and BoltzTraP2 26.3.1"}, "notes": ["BoltzTraP2 interpolated the bands from 265 k-points that symmetry leaves distinct, and misses further points near the edges by about 1 meV.", "Each mass is that of one parabolic band with as many electrons and the same conductivity or Seebeck coefficient.", "While one sign of carrier conducts, the coefficient depends on how the relaxation time changes with energy, and not on its length. The second set of values has scattering in proportion to the density of states, which in doped crystals missed measurements by more, nearly always falling short, and sometimes had the wrong sign.", "The highest power factor is sought among the dopings of 10¹⁷ to 10²¹ per cm³ that give the coefficient the carriers' own sign, and leave the Fermi level within 0.5 eV of the gap.", "Doping only moves the Fermi level in the static crystal's bands, which is crude at 10²¹ per cm³. Phonon drag and polarons are left out, and whether the crystal can be so doped or so heated isn't calculated.", "The remaining notes are on the crystal's structure and ground state.", "The gap in r²SCAN is typically 20 to 30% too narrow, by our tests."], "caution": "Some of these results are doubtful; see the notes after them.", "structure": {"cell": {"a": 8.564, "b": 5.334, "c": 7.911, "beta": 93.41}, "sites": [["Ba", "2a", 0, 0, 0], ["Zr", "2c", 0, 0, 0.5], ["P", "4i", 0.3638, 0, 0.7209], ["O", "4i", 0.2287, 0, 0.5846], ["O", "4i", 0.3125, 0, 0.9003], ["O", "8j", 0.0351, 0.2645, 0.3093]], "relaxed_in": "r²SCAN", "starting_structure": "a calculated one from the Materials Project"}, "values": {"net_doping_per_cm3": [1e+18, 1e+19, 1e+20, 1e+21], "seebeck_coefficient_microvolt_per_K": {"300 K": [-679, -481, -287, -108], "600 K": [-743, -545, -346, -148], "900 K": [-768, -570, -371, -169]}, "seebeck_coefficient_with_scattering_by_density_of_states_microvolt_per_K": {"300 K": [-596, -400, -218, -104], "600 K": [-722, -524, -329, -151], "900 K": [-760, -562, -364, -168]}, "seebeck_coefficient_by_axis_microvolt_per_K": {"best conducting": {"300 K": [-691, -493, -299, -116], "600 K": [-751, -552, -354, -153], "900 K": [-772, -574, -375, -172]}, "second": {"300 K": [-635, -437, -242, -48], "600 K": [-687, -489, -290, -86], "900 K": [-718, -519, -321, -120]}, "third": {"300 K": [-591, -393, -199, -29], "600 K": [-674, -476, -279, -103], "900 K": [-775, -577, -383, -228]}}, "conductivity_over_relaxation_time_1e18_per_ohm_m_s": {"300 K": [0.013, 0.13, 1.3, 12], "600 K": [0.011, 0.11, 1.1, 10], "900 K": [0.0096, 0.096, 0.95, 8.8]}, "conductivity_over_relaxation_time_by_axis_1e18_per_ohm_m_s": {"best conducting": {"300 K": [0.032, 0.32, 3.2, 31], "600 K": [0.029, 0.29, 2.9, 28], "900 K": [0.026, 0.26, 2.6, 24]}, "second": {"300 K": [0.0065, 0.064, 0.61, 3.6], "600 K": [0.0036, 0.036, 0.35, 2.4], "900 K": [0.0024, 0.024, 0.23, 1.8]}, "third": {"300 K": [0.0011, 0.011, 0.097, 0.39], "600 K": [0.00049, 0.0049, 0.046, 0.28], "900 K": [0.00036, 0.0035, 0.035, 0.28]}}, "fermi_level_above_the_conduction_band_bottom_eV": {"300 K": [-0.13, -0.07, -0.01, 0.08], "600 K": [-0.33, -0.21, -0.09, 0.06], "900 K": [-0.54, -0.36, -0.18, 0.02]}, "conductivity_mass_in_electron_masses": {"300 K": [2.1, 2.1, 2.2, 2.4], "600 K": [2.5, 2.5, 2.6, 2.8], "900 K": [2.9, 2.9, 3.0, 3.2]}, "seebeck_mass_in_electron_masses": {"300 K": [4.2, 4.2, 4.3, 3.9], "600 K": [3.5, 3.5, 3.4, 3.0], "900 K": [2.8, 2.8, 2.8, 2.4]}, "highest_power_factor_over_relaxation_time_1e10_W_per_m_K2_s": {"300 K": 16, "600 K": 23, "900 K": 26}, "doping_at_that_power_factor_per_cm3": {"300 K": 5e+20, "600 K": 7e+20, "900 K": 8e+20}, "seebeck_coefficient_at_that_power_factor_microvolt_per_K": {"300 K": -163, "600 K": -184, "900 K": -190}, "gap_of_these_bands_eV": 6.17}, "ground_state": {"method": "r²SCAN", "program": "dft", "energy_above_hull_meV_per_atom": 0, "magnetic_order": "none"}, "notes_on_the_results": {"notes": ["The bands are r²SCAN's, corrected by a fit to HSE06's own levels at 57 k-points. Near the edges the fit misses a point that is left out of it by about 1 meV, on average.", "The bands have a gap of 6.17 eV, against a gap of 4.97 eV in r²SCAN with spin–orbit coupling.", "Within 0.3 eV of their bottom, the conduction bands have minima at Γ (one valley).", "The values without an axis are for grains of all orientations side by side. In so low a symmetry the axes are the conductivity's principal ones, which are found anew at each doping and temperature. It can conduct under 5% as well along the third as it does at best, so the coefficient there is of little use."], "on_the_method": {"known_error": "In our only tests with gaps over 1 eV in r²SCAN, on three oxides and TiCoSb, whose gaps reach 2.2 eV, it fell short of all 14 measured coefficients, typically by a third."}}, "run_times": {"this_property": ["r²SCAN+SOC single point with band energies, 5 runs (12 atoms, 48 k-points): from 9 s (bands at 12 k-points) to 31 s (bands at 110 k-points) on 16 vCPUs (AMD EPYC), summing to 99 s.", "Gaussian-process model of a hybrid's correction to the bands, 3 runs: 1 to 2 s each on 4 vCPUs (AMD EPYC), summing to 5 s.", "HSE06+SOC single point with band energies, 2 runs (12 atoms, 24 k-points, light settings): 87 s (bands at 20 k-points) and 2.2 min (bands at 26 k-points) on 16 vCPUs (AMD EPYC).", "BoltzTraP2, band interpolation and Boltzmann transport (12 atoms, 9 bands, 265 irreducible k-points): 5 s on 4 vCPUs (AMD EPYC).", "BoltzTraP2, band interpolation and search for valleys (12 atoms, 9 bands, 265 irreducible k-points): 2 s on 4 vCPUs (AMD EPYC).", "Together these used 86 vCPU-minutes."]}}